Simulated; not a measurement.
{"material": "amorphous Ga₁O₁.₂₉N₀.₁₄ on GaAs", "family": "amorphous insulators on silicon, germanium and other cubic channels", "design": {"channel": "GaAs", "host": "Ga", "guest": null, "share": 0.2, "nitrogen": 0.1}, "what": "one periodic stack of amorphous Ga₁O₁.₂₉N₀.₁₄ and GaAs(001), with two interfaces", "formula": "Ga113As40N11O93", "method": "A stack is periodic, with two abrupt interfaces on GaAs(001), and has no native oxide, interlayer, hydrogen or fixed charge. Both of the channel's faces end in Ga. The insulator has just enough extra anions to take the electrons of the faces' cut bonds. The insulator was melted and quenched between the faces by the learned potential PET-MAD, with every mass set to 25 u, under restraints that keep the channel whole, its back bonds free of anions, the anions apart and the film unpolarised. Then r²SCAN relaxed it for up to about eight steps at one k-point, with the channel's inner planes held, and lined up the two sides by the potentials at their atoms. The insulator's edges are medians over 6 cells of the glass alone, which PET-MAD quenched and r²SCAN relaxed. They are from PBE0 with 1/ε∞ of exact exchange, in one snapshot of PET-MAD's zero-point and 300 K vibrations. The channel's edges are HSE06's at r²SCAN's lattice, with the valence edge raised as spin–orbit coupling raises r²SCAN's. The code is our DFT code, but for the channel's lattice and spin–orbit shift and the glass's ε∞, which are VASP's.", "check_against_measurements": {"summary": "This method failed its check, against internal photoemission from one group on 12 channels and photoemission from seven groups on silicon. Between channels, a change in the insulator's conduction edge over the channel's valence edge was 0.68 eV off (root mean square), where 0.5 was allowed and predicting no change gives 0.70. A change of insulator was 0.69 eV off for electrons, against 0.64, and 0.87 for holes, against 0.92. Without silica, both were about twice as far off as predicting no change. Against internal photoemission, the conduction edges of insulators other than silica lay 0.5 eV too low on silicon, on average, and 0.5 eV too high on germanium. Barriers for holes were 0.7 eV too high on average, and Al₂O₃'s and HfO₂'s on silicon 0.9 to 2.3 eV too high. Nine of the alloy channels weren't compared, SiGe among them. The channel's gap, which the barrier for electrons subtracts, is unchecked, as are the density, the permittivity and the bonds.", "properties": {}}, "caveats": ["The potential feels no long-range field, and it sets where the ions near the interface end up, and so the interface's dipole. Melting eight pairs again in r²SCAN moved their mean barriers by up to 0.7 eV, and the standard errors leave that out.", "A stack has a gap if r²SCAN gives it over 0.3 eV at its one k-point. The others are averaged in, and the mean is unsound if they are the majority.", "By our own rule, a cell is partly crystallised if its cations' strongest Bragg peak is over half a perfect crystal's. Glassy ones have 0.15 to 0.4 of it, and some lie between.", "The hybrid's gaps of these glasses can miss those of real films by about 2 eV either way. Silica's is 9.9 eV against a measured 8.9 (Afanas'ev and Stesmans, 2000)."], "this_stack": {"electron_barrier_ev": -0.337, "hole_barrier_ev": 3.394, "r2scan_gap_at_one_k_point_ev": 0.721}, "mean_of_all_stacks": {"electron_barrier_ev": -0.287, "hole_barrier_ev": 3.343, "percent_with_a_gap": 100.0}, "partly_crystallised": false, "strongest_bragg_peak_of_the_cations": 0.171, "mean_atom_of_the_channel_faces": {"bonds_to_insulator_anions": 2.125, "bonds_to_insulator_cations": 0.188, "bonds_along_the_face": 0.0, "share_with_under_four_bonds": 0.062}, "largest_force_left_ev_angstrom": 0.019, "quench_ps": 15.0, "structure_from_learned_potential": {"lattice_angstrom": [[11.336, 0.0, 0.0], [0.0, 11.336, 0.0], [0.0, 0.0, 32.932]], "sites_fractional": [["Ga", 0.0182, 0.0063, 0.4375], ["Ga", 0.2163, 0.246, 0.4344], ["Ga", 0.9906, 0.5322, 0.4259], ["Ga", 0.2228, 0.726, 0.4358], ["Ga", 0.4951, 0.0487, 0.4372], ["Ga", 0.7506, 0.2307, 0.4272], ["Ga", 0.516, 0.5491, 0.443], ["Ga", 0.7317, 0.7604, 0.4271], ["As", 0.1129, 0.3846, 0.3899], ["As", 0.3671, 0.1502, 0.3897], ["As", 0.1295, 0.8753, 0.3905], ["As", 0.3737, 0.6275, 0.3921], ["As", 0.623, 0.3855, 0.3961], ["As", 0.8807, 0.1144, 0.3842], ["As", 0.6135, 0.8938, 0.3868], ["As", 0.863, 0.642, 0.3836], ["Ga", 0.9981, 0.2491, 0.3446], ["Ga", 0.2555, 0.003, 0.3471], ["Ga", 0.004, 0.7584, 0.344], ["Ga", 0.2521, 0.4994, 0.3467], ["Ga", 0.5025, 0.2622, 0.3469], ["Ga", 0.7489, 0.9969, 0.3435], ["Ga", 0.5016, 0.755, 0.3464], ["Ga", 0.7453, 0.4982, 0.3454], ["As", 0.125, 0.125, 0.3012], ["As", 0.375, 0.375, 0.3012], ["As", 0.125, 0.625, 0.3012], ["As", 0.375, 0.875, 0.3012], ["As", 0.625, 0.125, 0.3012], ["As", 0.875, 0.375, 0.3012], ["As", 0.625, 0.625, 0.3012], ["As", 0.875, 0.875, 0.3012], ["Ga", 0.0, 0.0, 0.2582], ["Ga", 0.25, 0.25, 0.2582], ["Ga", 0.0, 0.5, 0.2582], ["Ga", 0.25, 0.75, 0.2582], ["Ga", 0.5, 0.0, 0.2582], ["Ga", 0.75, 0.25, 0.2582], ["Ga", 0.5, 0.5, 0.2582], ["Ga", 0.75, 0.75, 0.2582], ["As", 0.125, 0.375, 0.2151], ["As", 0.375, 0.125, 0.2151], ["As", 0.125, 0.875, 0.2151], ["As", 0.375, 0.625, 0.2151], ["As", 0.625, 0.375, 0.2151], ["As", 0.875, 0.125, 0.2151], ["As", 0.625, 0.875, 0.2151], ["As", 0.875, 0.625, 0.2151], ["Ga", 0.0, 0.25, 0.1721], ["Ga", 0.25, 0.0, 0.1721], ["Ga", 0.0, 0.75, 0.1721], ["Ga", 0.25, 0.5, 0.1721], ["Ga", 0.5, 0.25, 0.1721], ["Ga", 0.75, 0.0, 0.1721], ["Ga", 0.5, 0.75, 0.1721], ["Ga", 0.75, 0.5, 0.1721], ["As", 0.125, 0.125, 0.1291], ["As", 0.375, 0.375, 0.1291], ["As", 0.125, 0.625, 0.1291], ["As", 0.375, 0.875, 0.1291], ["As", 0.625, 0.125, 0.1291], ["As", 0.875, 0.375, 0.1291], ["As", 0.625, 0.625, 0.1291], ["As", 0.875, 0.875, 0.1291], ["Ga", 0.0066, 0.9972, 0.0874], ["Ga", 0.2449, 0.2569, 0.0845], ["Ga", 0.0051, 0.4901, 0.0835], ["Ga", 0.2565, 0.7469, 0.0881], ["Ga", 0.5094, 0.9967, 0.0842], ["Ga", 0.752, 0.2459, 0.0837], ["Ga", 0.5078, 0.4886, 0.0872], ["Ga", 0.7542, 0.7486, 0.0848], ["As", 0.1372, 0.3834, 0.0355], ["As", 0.3802, 0.13, 0.045], ["As", 0.1428, 0.8789, 0.046], ["As", 0.3755, 0.6127, 0.0486], ["As", 0.6283, 0.3722, 0.0395], ["As", 0.8911, 0.1183, 0.0415], ["As", 0.6356, 0.8717, 0.0365], ["As", 0.8807, 0.6204, 0.0435], ["Ga", 0.0478, 0.2146, 0.9995], ["Ga", 0.2646, 0.0056, 0.0011], ["Ga", 0.023, 0.7437, 0.0079], ["Ga", 0.2764, 0.5466, 0.9839], ["Ga", 0.4603, 0.2842, 0.001], ["Ga", 0.8134, 0.959, 0.9992], ["Ga", 0.5328, 0.6927, 0.008], ["Ga", 0.7485, 0.5107, 0.9962], ["Ga", 0.96, 0.5355, 0.6584], ["Ga", 0.127, 0.7137, 0.7246], ["O", 0.122, 0.3332, 0.5823], ["Ga", 0.9826, 0.2096, 0.4921], ["Ga", 0.7847, 0.4741, 0.8163], ["Ga", 0.3877, 0.8775, 0.4914], ["Ga", 0.3875, 0.8027, 0.9307], ["Ga", 0.147, 0.6903, 0.921], ["O", 0.6384, 0.876, 0.8259], ["Ga", 0.829, 0.4208, 0.5056], ["Ga", 0.1323, 0.148, 0.9185], ["Ga", 0.9195, 0.8343, 0.5087], ["Ga", 0.443, 0.0615, 0.9235], ["O", 0.2511, 0.3606, 0.739], ["O", 0.4289, 0.2843, 0.8601], ["O", 0.0969, 0.8341, 0.6793], ["Ga", 0.0132, 0.32, 0.8395], ["O", 0.4538, 0.5212, 0.4974], ["Ga", 0.2449, 0.6044, 0.6577], ["O", 0.507, 0.0273, 0.5828], ["O", 0.3055, 0.4547, 0.6527], ["O", 0.4859, 0.3456, 0.7794], ["Ga", 0.7699, 0.0516, 0.6653], ["Ga", 0.1996, 0.9263, 0.8766], ["Ga", 0.5053, 0.2156, 0.8151], ["O", 0.8175, 0.8982, 0.6856], ["Ga", 0.3539, 0.6115, 0.7745], ["N", 0.5137, 0.7409, 0.8941], ["Ga", 0.5662, 0.45, 0.7439], ["Ga", 0.7059, 0.2987, 0.5719], ["O", 0.4592, 0.2093, 0.9474], ["O", 0.9827, 0.7051, 0.5388], ["Ga", 0.7524, 0.0071, 0.4804], ["O", 0.2676, 0.2726, 0.4889], ["O", 0.0539, 0.8863, 0.4808], ["Ga", 0.9304, 0.8944, 0.9228], ["Ga", 0.1929, 0.3789, 0.6887], ["Ga", 0.5378, 0.6007, 0.929], ["Ga", 0.7446, 0.2414, 0.8478], ["O", 0.7083, 0.5652, 0.6214], ["O", 0.3685, 0.9451, 0.9583], ["O", 0.9047, 0.5388, 0.4762], ["O", 0.9047, 0.4984, 0.5565], ["O", 0.6541, 0.103, 0.4493], ["O", 0.7931, 0.5839, 0.8568], ["N", 0.5974, 0.0534, 0.6668], ["Ga", 0.0411, 0.5775, 0.5069], ["O", 0.8268, 0.0145, 0.9457], ["Ga", 0.3863, 0.3368, 0.9204], ["Ga", 0.5627, 0.0968, 0.5359], ["Ga", 0.7498, 0.9991, 0.8167], ["Ga", 0.9726, 0.2254, 0.6573], ["O", 0.3425, 0.9489, 0.7259], ["O", 0.1112, 0.1948, 0.8514], ["Ga", 0.3964, 0.7151, 0.8519], ["Ga", 0.1389, 0.4261, 0.8951], ["O", 0.212, 0.5397, 0.9234], ["O", 0.5702, 0.7889, 0.625], ["O", 0.651, 0.385, 0.8394], ["Ga", 0.1961, 0.3732, 0.5305], ["Ga", 0.0622, 0.5767, 0.8029], ["Ga", 0.5697, 0.6527, 0.5952], ["O", 0.4021, 0.669, 0.9625], ["O", 0.7488, 0.2511, 0.9064], ["Ga", 0.6047, 0.9429, 0.6181], ["Ga", 0.6463, 0.7598, 0.507], ["O", 0.5068, 0.4941, 0.5911], ["N", 0.2647, 0.7784, 0.8899], ["O", 0.4008, 0.5592, 0.8291], ["O", 0.4651, 0.1776, 0.716], ["O", 0.6286, 0.6604, 0.4598], ["N", 0.9398, 0.6838, 0.626], ["O", 0.9984, 0.7377, 0.9068], ["Ga", 0.5678, 0.8012, 0.7804], ["Ga", 0.0624, 0.7394, 0.5897], ["Ga", 0.1103, 0.9582, 0.5287], ["N", 0.4016, 0.7747, 0.7955], ["Ga", 0.8205, 0.6188, 0.5844], ["O", 0.0937, 0.1491, 0.4503], ["Ga", 0.2607, 0.8802, 0.68], ["N", 0.6362, 0.6115, 0.9732], ["Ga", 0.727, 0.0855, 0.9099], ["Ga", 0.2871, 0.8938, 0.7776], ["Ga", 0.1238, 0.1686, 0.585], ["O", 0.5333, 0.8689, 0.5146], ["O", 0.2257, 0.2984, 0.9123], ["Ga", 0.5129, 0.4158, 0.5377], ["O", 0.7637, 0.0033, 0.6114], ["O", 0.4047, 0.7058, 0.5656], ["O", 0.3613, 0.1528, 0.7944], ["O", 0.8513, 0.1713, 0.6866], ["O", 0.4801, 0.4686, 0.9034], ["Ga", 0.8802, 0.3236, 0.93], ["O", 0.209, 0.6828, 0.6121], ["O", 0.8119, 0.0823, 0.8597], ["Ga", 0.4962, 0.0157, 0.7119], ["O", 0.2718, 0.9747, 0.5143], ["N", 0.3325, 0.9355, 0.6337], ["Ga", 0.4972, 0.4357, 0.8479], ["O", 0.8552, 0.4188, 0.9714], ["O", 0.7157, 0.0499, 0.5327], ["O", 0.1251, 0.2488, 0.6703], ["O", 0.2916, 0.0718, 0.8912], ["O", 0.6856, 0.4305, 0.5333], ["O", 0.1691, 0.1135, 0.9748], ["O", 0.9282, 0.8494, 0.9787], ["Ga", 0.8577, 0.0719, 0.5704], ["O", 0.0419, 0.3624, 0.5068], ["O", 0.07, 0.9835, 0.9049], ["O", 0.3714, 0.4052, 0.9746], ["O", 0.6934, 0.688, 0.5552], ["O", 0.5996, 0.3802, 0.6936], ["Ga", 0.3812, 0.0848, 0.6132], ["N", 0.5856, 0.0029, 0.9057], ["O", 0.803, 0.8351, 0.8873], ["O", 0.1178, 0.4539, 0.8362], ["N", 0.8571, 0.9452, 0.7777], ["O", 0.9978, 0.217, 0.9452], ["O", 0.1864, 0.6119, 0.768], ["O", 0.903, 0.0649, 0.4761], ["O", 0.4565, 0.1063, 0.4942], ["O", 0.1077, 0.5357, 0.6845], ["O", 0.1587, 0.858, 0.5712], ["O", 0.7063, 0.7306, 0.7533], ["Ga", 0.9816, 0.8425, 0.7812], ["O", 0.5971, 0.9315, 0.7462], ["Ga", 0.9599, 0.3575, 0.5789], ["O", 0.1356, 0.8453, 0.7613], ["O", 0.8412, 0.2946, 0.4697], ["O", 0.6471, 0.1445, 0.8133], ["Ga", 0.3883, 0.386, 0.6097], ["O", 0.8645, 0.32, 0.8199], ["O", 0.3481, 0.381, 0.5555], ["O", 0.2819, 0.1446, 0.5739], ["O", 0.8287, 0.5224, 0.6924], ["O", 0.9803, 0.3892, 0.8913], ["O", 0.6815, 0.3023, 0.6285], ["Ga", 0.9392, 0.7974, 0.6722], ["Ga", 0.7155, 0.441, 0.6578], ["O", 0.4623, 0.5695, 0.7385], ["O", 0.9502, 0.7209, 0.7279], ["O", 0.402, 0.9168, 0.4391], ["O", 0.1497, 0.6808, 0.9777], ["O", 0.942, 0.9393, 0.552], ["Ga", 0.3094, 0.8149, 0.594], ["O", 0.0888, 0.1237, 0.5314], ["O", 0.0024, 0.7278, 0.8224], ["Ga", 0.3054, 0.1332, 0.5158], ["O", 0.1027, 0.6238, 0.4542], ["Ga", 0.6328, 0.8563, 0.8827], ["O", 0.279, 0.7153, 0.6976], ["Ga", 0.2575, 0.1371, 0.8372], ["Ga", 0.8874, 0.7063, 0.8649], ["Ga", 0.562, 0.229, 0.6665], ["O", 0.4239, 0.2387, 0.6339], ["Ga", 0.8174, 0.6014, 0.7429], ["O", 0.5577, 0.2561, 0.5526], ["Ga", 0.7591, 0.8808, 0.7377], ["O", 0.1889, 0.542, 0.5295], ["O", 0.3017, 0.7362, 0.4863], ["Ga", 0.3678, 0.2619, 0.7489], ["N", 0.7772, 0.8377, 0.4791], ["O", 0.9302, 0.3867, 0.6355], ["Ga", 0.3355, 0.618, 0.5234], ["O", 0.705, 0.4967, 0.767], ["N", 0.8567, 0.2415, 0.5578], ["O", 0.9972, 0.1179, 0.6141], ["O", 0.9204, 0.5306, 0.7818], ["O", 0.2244, 0.9754, 0.8229]]}, "structure_after_r2scan": {"lattice_angstrom": [[11.336, 0.0, 0.0], [0.0, 11.336, 0.0], [0.0, 0.0, 32.932]], "sites_fractional": [["Ga", 0.0086, 0.0065, 0.4362], ["Ga", 0.2075, 0.241, 0.4339], ["Ga", 0.9888, 0.5297, 0.4226], ["Ga", 0.2247, 0.7263, 0.4327], ["Ga", 0.4916, 0.0368, 0.4339], ["Ga", 0.744, 0.2275, 0.4276], ["Ga", 0.5131, 0.5404, 0.4416], ["Ga", 0.7277, 0.754, 0.4263], ["As", 0.1118, 0.3823, 0.3888], ["As", 0.362, 0.1477, 0.3898], ["As", 0.127, 0.8769, 0.3904], ["As", 0.3736, 0.6241, 0.3909], ["As", 0.62, 0.3826, 0.3959], ["As", 0.8762, 0.1156, 0.384], ["As", 0.6134, 0.8901, 0.386], ["As", 0.8603, 0.6421, 0.3822], ["Ga", 0.9968, 0.2478, 0.3441], ["Ga", 0.2537, 0.002, 0.3467], ["Ga", 0.0046, 0.7592, 0.3438], ["Ga", 0.2513, 0.4984, 0.346], ["Ga", 0.4994, 0.2591, 0.3468], ["Ga", 0.748, 0.9963, 0.3429], ["Ga", 0.4992, 0.7521, 0.3458], ["Ga", 0.7435, 0.496, 0.3451], ["As", 0.125, 0.125, 0.3012], ["As", 0.375, 0.375, 0.3012], ["As", 0.125, 0.625, 0.3012], ["As", 0.375, 0.875, 0.3012], ["As", 0.625, 0.125, 0.3012], ["As", 0.875, 0.375, 0.3012], ["As", 0.625, 0.625, 0.3012], ["As", 0.875, 0.875, 0.3012], ["Ga", 0.0, 0.0, 0.2582], ["Ga", 0.25, 0.25, 0.2582], ["Ga", 0.0, 0.5, 0.2582], ["Ga", 0.25, 0.75, 0.2582], ["Ga", 0.5, 0.0, 0.2582], ["Ga", 0.75, 0.25, 0.2582], ["Ga", 0.5, 0.5, 0.2582], ["Ga", 0.75, 0.75, 0.2582], ["As", 0.125, 0.375, 0.2151], ["As", 0.375, 0.125, 0.2151], ["As", 0.125, 0.875, 0.2151], ["As", 0.375, 0.625, 0.2151], ["As", 0.625, 0.375, 0.2151], ["As", 0.875, 0.125, 0.2151], ["As", 0.625, 0.875, 0.2151], ["As", 0.875, 0.625, 0.2151], ["Ga", 0.0, 0.25, 0.1721], ["Ga", 0.25, 0.0, 0.1721], ["Ga", 0.0, 0.75, 0.1721], ["Ga", 0.25, 0.5, 0.1721], ["Ga", 0.5, 0.25, 0.1721], ["Ga", 0.75, 0.0, 0.1721], ["Ga", 0.5, 0.75, 0.1721], ["Ga", 0.75, 0.5, 0.1721], ["As", 0.125, 0.125, 0.1291], ["As", 0.375, 0.375, 0.1291], ["As", 0.125, 0.625, 0.1291], ["As", 0.375, 0.875, 0.1291], ["As", 0.625, 0.125, 0.1291], ["As", 0.875, 0.375, 0.1291], ["As", 0.625, 0.625, 0.1291], ["As", 0.875, 0.875, 0.1291], ["Ga", 0.0053, 0.9975, 0.0869], ["Ga", 0.2453, 0.256, 0.0844], ["Ga", 0.0039, 0.4908, 0.0836], ["Ga", 0.2552, 0.7478, 0.0883], ["Ga", 0.5082, 0.9968, 0.0847], ["Ga", 0.7505, 0.2465, 0.0835], ["Ga", 0.5068, 0.4887, 0.0868], ["Ga", 0.7549, 0.7472, 0.0851], ["As", 0.1348, 0.3828, 0.0349], ["As", 0.3774, 0.1257, 0.044], ["As", 0.1382, 0.8745, 0.045], ["As", 0.3753, 0.6158, 0.0482], ["As", 0.6236, 0.3697, 0.0381], ["As", 0.888, 0.1178, 0.0405], ["As", 0.6365, 0.8727, 0.037], ["As", 0.8753, 0.616, 0.0425], ["Ga", 0.0431, 0.2134, 0.9991], ["Ga", 0.258, 0.0016, 0.0008], ["Ga", 0.0175, 0.7382, 0.0069], ["Ga", 0.2692, 0.5428, 0.9868], ["Ga", 0.4534, 0.2803, 0.9997], ["Ga", 0.8113, 0.9567, 0.9986], ["Ga", 0.5364, 0.6966, 0.0095], ["Ga", 0.7404, 0.5095, 0.9946], ["Ga", 0.9486, 0.5235, 0.6558], ["Ga", 0.1136, 0.705, 0.7232], ["O", 0.1171, 0.3226, 0.5822], ["Ga", 0.9681, 0.2035, 0.4934], ["Ga", 0.7716, 0.4637, 0.8136], ["Ga", 0.3805, 0.8725, 0.4898], ["Ga", 0.3732, 0.7934, 0.9301], ["Ga", 0.1359, 0.6793, 0.919], ["O", 0.624, 0.8666, 0.8246], ["Ga", 0.821, 0.4262, 0.5035], ["Ga", 0.1215, 0.1403, 0.9191], ["Ga", 0.9111, 0.8267, 0.5075], ["Ga", 0.4311, 0.0552, 0.9224], ["O", 0.2403, 0.3521, 0.7374], ["O", 0.4171, 0.279, 0.8583], ["O", 0.0836, 0.8267, 0.6777], ["Ga", 0.9988, 0.3086, 0.8359], ["O", 0.4483, 0.5123, 0.496], ["Ga", 0.2329, 0.5942, 0.6563], ["O", 0.4976, 0.0173, 0.5819], ["O", 0.294, 0.4448, 0.651], ["O", 0.4746, 0.3324, 0.776], ["Ga", 0.7593, 0.0413, 0.6642], ["Ga", 0.1878, 0.9195, 0.8758], ["Ga", 0.4924, 0.2091, 0.8138], ["O", 0.8053, 0.8873, 0.6843], ["Ga", 0.3413, 0.6012, 0.7737], ["N", 0.5002, 0.7333, 0.8934], ["Ga", 0.5516, 0.4392, 0.7418], ["Ga", 0.7005, 0.2876, 0.5687], ["O", 0.4457, 0.2032, 0.9459], ["O", 0.9812, 0.6968, 0.536], ["Ga", 0.7441, 0.0008, 0.4797], ["O", 0.2579, 0.2655, 0.4886], ["O", 0.0421, 0.8819, 0.479], ["Ga", 0.9195, 0.8868, 0.9218], ["Ga", 0.181, 0.3704, 0.6873], ["Ga", 0.521, 0.5942, 0.9302], ["Ga", 0.7319, 0.2325, 0.8463], ["O", 0.6936, 0.5588, 0.621], ["O", 0.3565, 0.9383, 0.9567], ["O", 0.907, 0.536, 0.474], ["O", 0.8859, 0.4899, 0.5559], ["O", 0.6478, 0.0982, 0.4484], ["O", 0.7813, 0.5756, 0.8534], ["N", 0.5866, 0.0436, 0.6657], ["Ga", 0.0455, 0.5811, 0.502], ["O", 0.8159, 0.007, 0.9442], ["Ga", 0.3705, 0.3315, 0.9202], ["Ga", 0.554, 0.0853, 0.5348], ["Ga", 0.7349, 0.9903, 0.8155], ["Ga", 0.9606, 0.2182, 0.6547], ["O", 0.3285, 0.9377, 0.7247], ["O", 0.0973, 0.1852, 0.8465], ["Ga", 0.3829, 0.707, 0.8513], ["Ga", 0.1243, 0.4159, 0.8911], ["O", 0.1983, 0.5313, 0.9167], ["O", 0.5585, 0.7798, 0.6238], ["O", 0.638, 0.3763, 0.8373], ["Ga", 0.1888, 0.3648, 0.5303], ["Ga", 0.047, 0.5674, 0.8006], ["Ga", 0.5571, 0.6444, 0.5937], ["O", 0.384, 0.6565, 0.9601], ["O", 0.7379, 0.243, 0.9049], ["Ga", 0.5944, 0.9331, 0.6172], ["Ga", 0.6386, 0.7526, 0.5056], ["O", 0.4953, 0.4858, 0.5896], ["N", 0.2526, 0.7719, 0.8884], ["O", 0.3911, 0.551, 0.8281], ["O", 0.4478, 0.1657, 0.7132], ["O", 0.6244, 0.6528, 0.4582], ["N", 0.9299, 0.6739, 0.6239], ["O", 0.9878, 0.7322, 0.9045], ["Ga", 0.5539, 0.7921, 0.7794], ["Ga", 0.0535, 0.7313, 0.5874], ["Ga", 0.1023, 0.9502, 0.5267], ["N", 0.3879, 0.7643, 0.7942], ["Ga", 0.8067, 0.6096, 0.5843], ["O", 0.0815, 0.1498, 0.4498], ["Ga", 0.2471, 0.8707, 0.6786], ["N", 0.6276, 0.6126, 0.9722], ["Ga", 0.7155, 0.078, 0.9088], ["Ga", 0.2733, 0.883, 0.7765], ["Ga", 0.1146, 0.1578, 0.5838], ["O", 0.5244, 0.8599, 0.5138], ["O", 0.2121, 0.2893, 0.9095], ["Ga", 0.5047, 0.4053, 0.5365], ["O", 0.7536, 0.9921, 0.6106], ["O", 0.3961, 0.6965, 0.5646], ["O", 0.349, 0.1436, 0.7932], ["O", 0.8394, 0.1629, 0.684], ["O", 0.4699, 0.4603, 0.9036], ["Ga", 0.8694, 0.3167, 0.9284], ["O", 0.1981, 0.674, 0.6107], ["O", 0.7987, 0.0731, 0.8581], ["Ga", 0.4821, 0.0054, 0.7101], ["O", 0.26, 0.9691, 0.5097], ["N", 0.323, 0.9249, 0.6329], ["Ga", 0.4867, 0.4291, 0.8487], ["O", 0.8443, 0.4225, 0.9665], ["O", 0.7068, 0.0383, 0.5323], ["O", 0.1107, 0.2404, 0.6707], ["O", 0.2798, 0.0642, 0.8892], ["O", 0.6758, 0.4195, 0.5304], ["O", 0.1627, 0.1106, 0.9745], ["O", 0.9226, 0.8449, 0.9778], ["Ga", 0.8502, 0.0596, 0.5701], ["O", 0.029, 0.3535, 0.5107], ["O", 0.0586, 0.9786, 0.904], ["O", 0.3609, 0.3999, 0.974], ["O", 0.6819, 0.6776, 0.5539], ["O", 0.5862, 0.37, 0.6914], ["Ga", 0.3715, 0.0738, 0.6121], ["N", 0.5732, 0.9973, 0.9034], ["O", 0.7899, 0.8268, 0.8861], ["O", 0.1018, 0.4428, 0.8322], ["N", 0.8412, 0.9346, 0.7762], ["O", 0.988, 0.2125, 0.945], ["O", 0.1732, 0.6044, 0.7666], ["O", 0.8926, 0.0612, 0.4754], ["O", 0.4487, 0.0942, 0.493], ["O", 0.0956, 0.5259, 0.6824], ["O", 0.1526, 0.8494, 0.5689], ["O", 0.6923, 0.7194, 0.7514], ["Ga", 0.968, 0.8353, 0.7802], ["O", 0.5828, 0.9199, 0.744], ["Ga", 0.9551, 0.3489, 0.5739], ["O", 0.1212, 0.8368, 0.7596], ["O", 0.8333, 0.2946, 0.4697], ["O", 0.6332, 0.1355, 0.8119], ["Ga", 0.379, 0.3766, 0.6085], ["O", 0.8494, 0.3097, 0.8168], ["O", 0.3414, 0.367, 0.5544], ["O", 0.272, 0.1293, 0.5724], ["O", 0.8171, 0.5111, 0.6897], ["O", 0.9667, 0.3752, 0.8877], ["O", 0.6704, 0.2937, 0.6257], ["Ga", 0.927, 0.7866, 0.6703], ["Ga", 0.7017, 0.4309, 0.6556], ["O", 0.4458, 0.5573, 0.7366], ["O", 0.9373, 0.7096, 0.725], ["O", 0.3969, 0.9058, 0.4371], ["O", 0.1397, 0.6691, 0.9757], ["O", 0.9336, 0.927, 0.5517], ["Ga", 0.3, 0.8052, 0.5927], ["O", 0.077, 0.1141, 0.5307], ["O", 0.9864, 0.7178, 0.8201], ["Ga", 0.299, 0.1255, 0.5143], ["O", 0.1037, 0.6211, 0.4499], ["Ga", 0.6192, 0.8481, 0.8821], ["O", 0.2647, 0.706, 0.6958], ["Ga", 0.2429, 0.1268, 0.8351], ["Ga", 0.8736, 0.6978, 0.8641], ["Ga", 0.5509, 0.2186, 0.6646], ["O", 0.414, 0.2285, 0.6319], ["Ga", 0.8036, 0.59, 0.7402], ["O", 0.5514, 0.2453, 0.5506], ["Ga", 0.7444, 0.8691, 0.736], ["O", 0.1861, 0.5327, 0.5262], ["O", 0.2959, 0.7301, 0.4849], ["Ga", 0.3542, 0.2503, 0.7473], ["N", 0.7689, 0.8312, 0.4782], ["O", 0.9219, 0.3768, 0.6319], ["Ga", 0.3319, 0.6109, 0.5209], ["O", 0.6909, 0.4864, 0.7643], ["N", 0.851, 0.2267, 0.5566], ["O", 0.9897, 0.1057, 0.6136], ["O", 0.907, 0.5201, 0.7786], ["O", 0.2115, 0.9647, 0.8215]]}, "definitions": "The barrier for holes is the channel's valence edge less the insulator's, and that for electrons is the insulator's conduction edge less the channel's. By our own rule, the glass's valence edge passes over one filled level for every 20 anions, which in oxides usually puts it 0.2 to 0.7 eV under the highest, and with nitrogen can put it further. Its conduction edge passes over up to as many empty levels that are spread over fewer than ten atoms.", "run_times": ["r²SCAN and HSE06 on the channel's crystal in our DFT code (8 atoms): 46 s on 16 vCPUs (Intel Xeon).", "melt, quench and vibrations of the glass with PET-MAD, 6 runs (124 atoms): 2,705 to 3,780 s each on 4 vCPUs (AMD EPYC).", "r²SCAN relaxation of the glass in our DFT code, 6 runs (124 atoms): 162 to 2,187 s each on 16 vCPUs (AMD EPYC, Intel Xeon).", "levels of the glass in our DFT code, once with HSE06 and twice with dielectric-dependent PBE0, 6 runs (124 atoms): 413 to 1,172 s each on 16 vCPUs (AMD EPYC, Intel Xeon).", "melt and quench of the insulator on the channel with PET-MAD, 10 runs (257 atoms): 794 to 1,648 s each on 16 vCPUs (AMD EPYC, Intel Xeon).", "r²SCAN relaxation of the stack in our DFT code, 10 runs (257 atoms): 194 to 905 s each on 16 vCPUs (AMD EPYC, Intel Xeon)."]}